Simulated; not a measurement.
{"formula": "La2Ir3AlSi4", "space_group": "P-4m2", "property": "Mössbauer parameters", "of": {"nucleus": "193Ir"}, "method": {"name": "r²SCAN", "program": "dft", "known_error": "These runs use's own PAW data, which differ from the ground state's."}, "notes": ["Spin–orbit coupling is left out, which can move the gradients at and beside Ir. In our tests it moved some heavy elements' by next to nothing, and Bi's in Bi₂Se₃ by over half."], "structure": {"cell": {"a": 4.198, "c": 10.21}, "sites": [["La", "2g", 0, 0.5, 0.2578], ["Ir", "1a", 0, 0, 0], ["Ir", "2g", 0, 0.5, 0.6203], ["Al", "1b", 0.5, 0.5, 0], ["Si", "1c", 0.5, 0.5, 0.5], ["Si", "1d", 0, 0, 0.5], ["Si", "2g", 0, 0.5, 0.859]], "relaxed_in": "r²SCAN", "starting_structure": "a calculated one from the Alexandria database"}, "values": {"sites": {"Ir1": {"isomer_shift_mm_per_s": -0.11, "quadrupole_splitting_mm_per_s": -1.7, "Vzz_1e21_V_per_m2": -11.0, "asymmetry": 0, "Vzz_axis": "along c"}, "Ir2": {"isomer_shift_mm_per_s": 1.12, "quadrupole_splitting_mm_per_s": 0.51, "Vzz_1e21_V_per_m2": 3.04, "asymmetry": 0.72, "Vzz_axis": "at right angles to c"}}, "mean_isomer_shift_mm_per_s": 0.71}, "ground_state": {"method": "r²SCAN", "program": "dft", "energy_above_hull_meV_per_atom": 59, "magnetic_order": "none"}, "notes_on_the_results": {"notes": ["The parameters are for atoms at rest. Velocities are for the γ ray of 73 keV. The splitting has the sign of eQVzz, for the ground level's tabulated quadrupole moment Q of +751 mb (Stone, IAEA, INDC(NDS)-0833, 2021). A site's number counts its element's sites in the structure's order.", "By Löwdin's projections in the DFT code, Ir1's d orbitals hold 8.13 electrons, and dxy + dx²−y² − (dxz + dyz)/2 − dz² is 0.00, with z along the axis of Vzz; Ir2's d orbitals hold 8.12 electrons, and dxy + dx²−y² − (dxz + dyz)/2 − dz² is +0.02, with z along the axis of Vzz. These counts move charge from anions to cations, so they compare only between sites with like neighbours, and to about 0.03 electron. A positive imbalance makes Vzz more positive, but uneven p orbitals, which aren't counted, often outweigh it.", "The isomer shift is against Ir metal, from the density at the nucleus by a straight line that is fitted to the measured shifts of 7 sites. So few sites make the known error itself unsure, and five of them are complex ions, which we calculated in salts of our own choice."]}, "run_times": {"this_property": ["r²SCAN single point with electric field gradients (10 atoms, 2,250 k-points): 2.9 min on 4 vCPUs (Intel Xeon).", "r²SCAN single point with electric field gradients on a coarser k-mesh as a check (10 atoms, 1,024 k-points): 38 s on 4 vCPUs (Intel Xeon).", "r²SCAN single point (10 atoms, 486 k-points): 43 s on 4 vCPUs (AMD EPYC).", "Together these used 17 vCPU-minutes."]}}